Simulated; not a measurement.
{"formula": "SrPdGa3", "space_group": "Cmcm", "property": "Raman spectrum", "method": {"name": "harmonic modes at Γ, from force constants by perturbation theory in r²SCAN", "program": "The DFT code, with our own scripts for the modes and their symmetries", "known_error": "In our tests on 8 metals, half of 23 measured Raman lines were met within 2.1%, but three were 13 to 15% off."}, "notes": ["The lines' areas aren't calculated.", "The k-points can move a metal's low modes far: in our tests a denser mesh raised one by half in one metal, and made a large imaginary one real in another."], "caution": "Some of these results are doubtful; see the notes after them.", "structure": {"cell": {"a": 6.431, "b": 10.451, "c": 5.991}, "sites": [["Sr", "4c", 0, 0.2351, 0.25], ["Pd", "4c", 0, 0.9011, 0.25], ["Ga", "4c", 0, 0.6599, 0.25], ["Ga", "8e", 0.2804, 0, 0]], "relaxed_in": "r²SCAN", "starting_structure": "a calculated one from the Materials Project"}, "values": {"lines_allowed_by_symmetry": 15, "strongest_line_cm-1": null, "strongest_line_percent_of_area": null, "strongest_line_efficiency_1e-9_per_cm_per_sr": null, "total_efficiency_1e-9_per_cm_per_sr": null, "lines": [{"frequency_cm-1": 74, "symmetry": "B1g", "kinetic_energy_and_motion": "Ga 46%, Pd 39%, Sr 15%"}, {"frequency_cm-1": 77, "symmetry": "Ag", "kinetic_energy_and_motion": "Pd 46%, Ga 45%"}, {"frequency_cm-1": 81, "symmetry": "B3g", "kinetic_energy_and_motion": "Pd 57%, Ga 42%"}, {"frequency_cm-1": 95, "symmetry": "B1g", "kinetic_energy_and_motion": "Ga 63%, Sr 22%, Pd 16%"}, {"frequency_cm-1": 99, "symmetry": "B3g", "kinetic_energy_and_motion": "Sr 57%, Ga 27%, Pd 15%"}, {"frequency_cm-1": 107, "symmetry": "B1g", "kinetic_energy_and_motion": "Ga 52%, Sr 40%"}, {"frequency_cm-1": 119, "symmetry": "Ag", "kinetic_energy_and_motion": "Sr 84%"}, {"frequency_cm-1": 120, "symmetry": "B2g", "kinetic_energy_and_motion": "Ga 100%"}, {"frequency_cm-1": 129, "symmetry": "B2g", "kinetic_energy_and_motion": "Ga 100%"}, {"frequency_cm-1": 168, "symmetry": "B3g", "kinetic_energy_and_motion": "Ga 43%, Sr 38%, Pd 19%"}, {"frequency_cm-1": 171, "symmetry": "B1g", "kinetic_energy_and_motion": "Ga 62%, Sr 21%, Pd 17%"}, {"frequency_cm-1": 186, "symmetry": "Ag", "kinetic_energy_and_motion": "Ga 54%, Pd 41%"}, {"frequency_cm-1": 187, "symmetry": "B1g", "kinetic_energy_and_motion": "Ga 78%, Pd 20%"}, {"frequency_cm-1": 197, "symmetry": "B3g", "kinetic_energy_and_motion": "Ga 88%"}, {"frequency_cm-1": 209, "symmetry": "Ag", "kinetic_energy_and_motion": "Ga 97%"}], "optical_modes_by_where_symmetry_allows_them": {"Raman": "4Ag + 5B1g + 2B2g + 4B3g", "infrared": "4B1u + 4B2u + 3B3u", "neither Raman nor infrared": "Au"}}, "ground_state": {"method": "r²SCAN", "program": "dft", "energy_above_hull_meV_per_atom": 0, "magnetic_order": "none"}, "notes_on_the_results": {"notes": ["In r²SCAN the crystal has no gap, so any laser would be in resonance.", "A separate calculation of its harmonic spectrum, by frozen waves, found no imaginary mode at its own wavevectors."]}, "run_times": {"this_property": ["r²SCAN DFPT Γ-point phonons with their ground state (10 atoms, 448 k-points): 13 min on 16 vCPUs (AMD EPYC)."]}}